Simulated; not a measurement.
{"formula": "MoMnAs2", "space_group": "Pmn2_1", "property": "magnetic moments under pressure", "method": {"name": "r²SCAN, from cells of slightly less and more volume with the shape and atoms relaxed, at 0 K", "program": "dft", "known_error": "In our tests of r²SCAN on three strongly magnetic metals, the net moment's fall with pressure was within 12% of the measured one in two of them, but three times too small in YFe₂, and in 29 crystals whose d ln m/d ln V was 1 or more, another meta-GGA found no magnetic order in half, and typically differed by a factor of two in the rest."}, "notes": ["The remaining notes are on the crystal's structure and ground state.", "r²SCAN can give a metal moments that are too large, or that the real one lacks, and can choose the wrong order."], "structure": {"cell": {"a": 3.41, "b": 5.903, "c": 6.403}, "sites": [["Mo", "2a", 0, 0.2467, 0], ["Mn", "2a", 0, 0.7465, 0.1139], ["As", "2a", 0, 0.0524, 0.3806], ["As", "2a", 0, 0.5506, 0.733]], "relaxed_in": "r²SCAN", "starting_structure": "a calculated one from the Materials Project"}, "values": {"log_moment_slope_with_log_volume": 1.06, "hydrostatic_bulk_modulus_GPa": 118}, "ground_state": {"method": "r²SCAN", "program": "dft", "energy_above_hull_meV_per_atom": 34, "magnetic_order": "ferromagnetic"}, "notes_on_the_results": {"notes": ["With 2% less and more volume (steps of 0.02 in ln V), and the shape and atoms relaxed, in the same magnetic order, the pressure changes by +2.48 and −2.22 GPa, which is a bulk modulus of 118 GPa. Each 1% of volume changes a by 0.39%, b by 0.32% and c by 0.29%.", "The integral of the spin density's size, which is 1.06 μB per atom, changes by −2.06% when squeezed and by +2.19% when stretched, so d ln m/d ln V is 1.06. The net moment changes by −0.022 and +0.022 μB per formula unit."]}, "run_times": {"this_property": ["r²SCAN relaxation in a fixed cell, 6 runs (8 atoms, 672 k-points, spin-polarised): from 35 s (1 step) to 69 s (4 steps) on 16 vCPUs, summing to 5.3 min."]}}